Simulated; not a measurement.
{"material": "amorphous Y₀.₈Hf₀.₂O₀.₉₇N₀.₄₂ on GaN", "family": "amorphous insulators on GaN and silicon carbide", "design": {"channel": "GaN", "host": "Y", "guest": "Hf", "share": 0.2, "nitrogen": 0.3}, "what": "one periodic stack of amorphous Y₀.₈Hf₀.₂O₀.₉₇N₀.₄₂ and GaN(0001), with two interfaces", "formula": "Ga120Hf9Y36H18N142O48", "method": "Quenched from the melt with the learned potential PET-MAD, and partly relaxed in r²SCAN with the channel's inner planes held. The barriers use this stack's line-up, HSE06 edges for the channel, and dielectric-dependent PBE0 edges for the vibrating glass. The channel is two mirrored halves, whose backs are capped with hydrogen and face each other across a gap.", "check_against_measurements": {"summary": "Barriers for holes were compared with 18 photoemission values from three groups, mostly of simple oxides on GaN. A change of insulator within one group's values was 0.63 eV off, against 1.03 eV for predicting no change, but among the metal oxides alone it was hardly better than predicting no change. Barriers for electrons failed the same check (1.6 eV off, no better than no change), and oxynitrides, the interface's own dipole and the other properties are unchecked.", "properties": {"barrier for holes": {"bar": "missed, with an error in a change of 0.63 eV, where 0.5 was allowed and predicting no change gives 1.03", "least_change_taken_as_resolved": "0.65 eV"}}, "failed": {"barrier for electrons": "an error in a change of 1.63 eV, against a bar of 0.50 and 1.60 for predicting no change"}}, "known_limit": "Against 12 measured cases on GaN and SiC, ten of this method's conduction edges were within about 0.8 eV, as often high as low. MgO's was about 3 eV too low, and that of an oxide of Al and Ti 1.5 eV too high. So a change in the barrier for electrons between insulators was no better than predicting none.", "caveats": ["By our own rule, a cell is partly crystallised if its cations' strongest Bragg peak is over half a perfect crystal's. Glassy ones have 0.15 to 0.4 of it, and some lie between.", "The hybrid's gaps of these glasses can miss those of real films by about 2 eV either way. Silica's is 9.9 eV against a measured 8.9 (Afanas'ev and Stesmans, 2000), and MgO's barriers on GaN are 2.3 eV for holes and 0.1 for electrons, against a measured 1.2 and 2.8 (Supardan and colleagues, 2019)."], "quench_ps": 13.8, "partly_crystallised": false, "strongest_bragg_peak_of_the_cations": 0.313, "barriers_ev": {"electrons": 1.253, "holes": -0.455}, "r2scan_gap_at_one_k_point_ev": 1.241, "largest_force_left_ev_angstrom": 0.106, "structure_from_learned_potential": {"lattice_angstrom": [[9.567, 5.524, 0.0], [-9.567, 5.524, 0.0], [0.0, 0.0, 47.894]], "sites_fractional": [["Ga", 0.998, 0.5084, 0.5854], ["Ga", 0.1695, 0.8326, 0.5852], ["Ga", 0.9831, 0.9843, 0.5861], ["Ga", 0.1631, 0.3309, 0.5858], ["Ga", 0.3359, 0.6662, 0.579], ["Ga", 0.3238, 0.1636, 0.5892], ["Ga", 0.4978, 0.4996, 0.5885], ["Ga", 0.6819, 0.8289, 0.5858], ["Ga", 0.4992, 0.0054, 0.587], ["Ga", 0.6655, 0.3409, 0.5861], ["Ga", 0.8333, 0.688, 0.5841], ["Ga", 0.8229, 0.1636, 0.5847], ["N", 0.1695, 0.6672, 0.5713], ["N", 0.3331, 0.0015, 0.5728], ["N", 0.1552, 0.1596, 0.5739], ["N", 0.3301, 0.4963, 0.5723], ["N", 0.5073, 0.8363, 0.5757], ["N", 0.4914, 0.33, 0.574], ["N", 0.6577, 0.6593, 0.5699], ["N", 0.83, 0.0048, 0.5706], ["N", 0.6618, 0.1709, 0.5723], ["N", 0.8332, 0.5126, 0.573], ["N", 0.0088, 0.8359, 0.5708], ["N", 0.9945, 0.3351, 0.5739], ["Ga", 0.1654, 0.6669, 0.5304], ["Ga", 0.3333, 0.0012, 0.5322], ["Ga", 0.1654, 0.1648, 0.5325], ["Ga", 0.3338, 0.4977, 0.531], ["Ga", 0.5035, 0.8361, 0.5317], ["Ga", 0.4983, 0.3327, 0.5328], ["Ga", 0.6651, 0.6649, 0.5305], ["Ga", 0.8337, 0.001, 0.5308], ["Ga", 0.6661, 0.1676, 0.5316], ["Ga", 0.8326, 0.5017, 0.5318], ["Ga", 0.0012, 0.8338, 0.5307], ["Ga", 0.9994, 0.3332, 0.5321], ["N", 0.0, 0.5, 0.5182], ["N", 0.1667, 0.8333, 0.5182], ["N", 0.0, 0.0, 0.5182], ["N", 0.1667, 0.3333, 0.5182], ["N", 0.3333, 0.6667, 0.5182], ["N", 0.3333, 0.1667, 0.5182], ["N", 0.5, 0.5, 0.5182], ["N", 0.6667, 0.8333, 0.5182], ["N", 0.5, 0.0, 0.5182], ["N", 0.6667, 0.3333, 0.5182], ["N", 0.8333, 0.6667, 0.5182], ["N", 0.8333, 0.1667, 0.5182], ["Ga", 0.0, 0.5, 0.4774], ["Ga", 0.1667, 0.8333, 0.4774], ["Ga", 0.0, 0.0, 0.4774], ["Ga", 0.1667, 0.3333, 0.4774], ["Ga", 0.3333, 0.6667, 0.4774], ["Ga", 0.3333, 0.1667, 0.4774], ["Ga", 0.5, 0.5, 0.4774], ["Ga", 0.6667, 0.8333, 0.4774], ["Ga", 0.5, 0.0, 0.4774], ["Ga", 0.6667, 0.3333, 0.4774], ["Ga", 0.8333, 0.6667, 0.4774], ["Ga", 0.8333, 0.1667, 0.4774], ["N", 0.1667, 0.6667, 0.464], ["N", 0.3333, 1.0, 0.464], ["N", 0.1667, 0.1667, 0.464], ["N", 0.3333, 0.5, 0.464], ["N", 0.5, 0.8333, 0.464], ["N", 0.5, 0.3333, 0.464], ["N", 0.6667, 0.6667, 0.464], ["N", 0.8333, 1.0, 0.464], ["N", 0.6667, 0.1667, 0.464], ["N", 0.8333, 0.5, 0.464], ["N", 0.0, 0.8333, 0.464], ["N", 1.0, 0.3333, 0.464], ["Ga", 0.1667, 0.6667, 0.4231], ["Ga", 0.3333, 1.0, 0.4231], ["Ga", 0.1667, 0.1667, 0.4231], ["Ga", 0.3333, 0.5, 0.4231], ["Ga", 0.5, 0.8333, 0.4231], ["Ga", 0.5, 0.3333, 0.4231], ["Ga", 0.6667, 0.6667, 0.4231], ["Ga", 0.8333, 1.0, 0.4231], ["Ga", 0.6667, 0.1667, 0.4231], ["Ga", 0.8333, 0.5, 0.4231], ["Ga", 0.0, 0.8333, 0.4231], ["Ga", 1.0, 0.3333, 0.4231], ["N", 0.0, 0.5, 0.4098], ["N", 0.1667, 0.8333, 0.4098], ["N", 0.0, 0.0, 0.4098], ["N", 0.1667, 0.3333, 0.4098], ["N", 0.3333, 0.6667, 0.4098], ["N", 0.3333, 0.1667, 0.4098], ["N", 0.5, 0.5, 0.4098], ["N", 0.6667, 0.8333, 0.4098], ["N", 0.5, 0.0, 0.4098], ["N", 0.6667, 0.3333, 0.4098], ["N", 0.8333, 0.6667, 0.4098], ["N", 0.8333, 0.1667, 0.4098], ["Ga", 0.0, 0.5, 0.3689], ["Ga", 0.1667, 0.8333, 0.3689], ["Ga", 0.0, 0.0, 0.3689], ["Ga", 0.1667, 0.3333, 0.3689], ["Ga", 0.3333, 0.6667, 0.3689], ["Ga", 0.3333, 0.1667, 0.3689], ["Ga", 0.5, 0.5, 0.3689], ["Ga", 0.6667, 0.8333, 0.3689], ["Ga", 0.5, 0.0, 0.3689], ["Ga", 0.6667, 0.3333, 0.3689], ["Ga", 0.8333, 0.6667, 0.3689], ["Ga", 0.8333, 0.1667, 0.3689], ["N", 0.1667, 0.6667, 0.3556], ["N", 0.3333, 1.0, 0.3556], ["N", 0.1667, 0.1667, 0.3556], ["N", 0.3333, 0.5, 0.3556], ["N", 0.5, 0.8333, 0.3556], ["N", 0.5, 0.3333, 0.3556], ["N", 0.6667, 0.6667, 0.3556], ["N", 0.8333, 1.0, 0.3556], ["N", 0.6667, 0.1667, 0.3556], ["N", 0.8333, 0.5, 0.3556], ["N", 0.0, 0.8333, 0.3556], ["N", 1.0, 0.3333, 0.3556], ["H", 0.3333, 1.0, 0.3343], ["H", 0.1667, 0.1667, 0.3343], ["H", 0.3333, 0.5, 0.3343], ["H", 0.5, 0.8333, 0.3343], ["H", 0.6667, 0.6667, 0.3343], ["H", 0.6667, 0.1667, 0.3343], ["H", 0.8333, 0.5, 0.3343], ["H", 0.0, 0.8333, 0.3343], ["H", 1.0, 0.3333, 0.3343], ["Ga", 0.9959, 0.4987, 0.0001], ["Ga", 0.1677, 0.8307, 0.0001], ["Ga", 0.0124, 0.0011, 0.0003], ["Ga", 0.1695, 0.34, 0.0001], ["Ga", 0.3376, 0.6692, 0.0069], ["Ga", 0.3322, 0.1707, 0.0012], ["Ga", 0.5081, 0.4983, 0.9983], ["Ga", 0.6646, 0.8331, 0.9984], ["Ga", 0.4962, 0.0098, 0.9962], ["Ga", 0.6711, 0.332, 0.0089], ["Ga", 0.834, 0.6736, 0.9999], ["Ga", 0.8386, 0.1576, 0.9952], ["N", 0.1661, 0.6626, 0.0136], ["N", 0.3304, 0.0015, 0.0134], ["N", 0.1694, 0.1754, 0.0144], ["N", 0.3424, 0.5029, 0.0131], ["N", 0.5007, 0.8426, 0.0126], ["N", 0.503, 0.333, 0.0146], ["N", 0.665, 0.6675, 0.0131], ["N", 0.8374, 0.9946, 0.0121], ["N", 0.6732, 0.1641, 0.0126], ["N", 0.8337, 0.5052, 0.0142], ["N", 0.0034, 0.8311, 0.0143], ["N", 0.9972, 0.3315, 0.0123], ["Ga", 0.1653, 0.6665, 0.055], ["Ga", 0.3334, 0.0, 0.0539], ["Ga", 0.1664, 0.1674, 0.0546], ["Ga", 0.3344, 0.4985, 0.0547], ["Ga", 0.5024, 0.8367, 0.0543], ["Ga", 0.4984, 0.3334, 0.0555], ["Ga", 0.6664, 0.6671, 0.0538], ["Ga", 0.8343, 0.9995, 0.0532], ["Ga", 0.6679, 0.1632, 0.0543], ["Ga", 0.8354, 0.5031, 0.0554], ["Ga", 0.0005, 0.8335, 0.0545], ["Ga", 0.9987, 0.3318, 0.0534], ["N", 0.0, 0.5, 0.0676], ["N", 0.1667, 0.8333, 0.0676], ["N", 0.0, 0.0, 0.0676], ["N", 0.1667, 0.3333, 0.0676], ["N", 0.3333, 0.6667, 0.0676], ["N", 0.3333, 0.1667, 0.0676], ["N", 0.5, 0.5, 0.0676], ["N", 0.6667, 0.8333, 0.0676], ["N", 0.5, 0.0, 0.0676], ["N", 0.6667, 0.3333, 0.0676], ["N", 0.8333, 0.6667, 0.0676], ["N", 0.8333, 0.1667, 0.0676], ["Ga", 0.0, 0.5, 0.1085], ["Ga", 0.1667, 0.8333, 0.1085], ["Ga", 0.0, 0.0, 0.1085], ["Ga", 0.1667, 0.3333, 0.1085], ["Ga", 0.3333, 0.6667, 0.1085], ["Ga", 0.3333, 0.1667, 0.1085], ["Ga", 0.5, 0.5, 0.1085], ["Ga", 0.6667, 0.8333, 0.1085], ["Ga", 0.5, 0.0, 0.1085], ["Ga", 0.6667, 0.3333, 0.1085], ["Ga", 0.8333, 0.6667, 0.1085], ["Ga", 0.8333, 0.1667, 0.1085], ["N", 0.1667, 0.6667, 0.1218], ["N", 0.3333, 1.0, 0.1218], ["N", 0.1667, 0.1667, 0.1218], ["N", 0.3333, 0.5, 0.1218], ["N", 0.5, 0.8333, 0.1218], ["N", 0.5, 0.3333, 0.1218], ["N", 0.6667, 0.6667, 0.1218], ["N", 0.8333, 1.0, 0.1218], ["N", 0.6667, 0.1667, 0.1218], ["N", 0.8333, 0.5, 0.1218], ["N", 0.0, 0.8333, 0.1218], ["N", 1.0, 0.3333, 0.1218], ["Ga", 0.1667, 0.6667, 0.1627], ["Ga", 0.3333, 1.0, 0.1627], ["Ga", 0.1667, 0.1667, 0.1627], ["Ga", 0.3333, 0.5, 0.1627], ["Ga", 0.5, 0.8333, 0.1627], ["Ga", 0.5, 0.3333, 0.1627], ["Ga", 0.6667, 0.6667, 0.1627], ["Ga", 0.8333, 1.0, 0.1627], ["Ga", 0.6667, 0.1667, 0.1627], ["Ga", 0.8333, 0.5, 0.1627], ["Ga", 0.0, 0.8333, 0.1627], ["Ga", 1.0, 0.3333, 0.1627], ["N", 0.0, 0.5, 0.176], ["N", 0.1667, 0.8333, 0.176], ["N", 0.0, 0.0, 0.176], ["N", 0.1667, 0.3333, 0.176], ["N", 0.3333, 0.6667, 0.176], ["N", 0.3333, 0.1667, 0.176], ["N", 0.5, 0.5, 0.176], ["N", 0.6667, 0.8333, 0.176], ["N", 0.5, 0.0, 0.176], ["N", 0.6667, 0.3333, 0.176], ["N", 0.8333, 0.6667, 0.176], ["N", 0.8333, 0.1667, 0.176], ["Ga", 0.0, 0.5, 0.2169], ["Ga", 0.1667, 0.8333, 0.2169], ["Ga", 0.0, 0.0, 0.2169], ["Ga", 0.1667, 0.3333, 0.2169], ["Ga", 0.3333, 0.6667, 0.2169], ["Ga", 0.3333, 0.1667, 0.2169], ["Ga", 0.5, 0.5, 0.2169], ["Ga", 0.6667, 0.8333, 0.2169], ["Ga", 0.5, 0.0, 0.2169], ["Ga", 0.6667, 0.3333, 0.2169], ["Ga", 0.8333, 0.6667, 0.2169], ["Ga", 0.8333, 0.1667, 0.2169], ["N", 0.1667, 0.6667, 0.2303], ["N", 0.3333, 1.0, 0.2303], ["N", 0.1667, 0.1667, 0.2303], ["N", 0.3333, 0.5, 0.2303], ["N", 0.5, 0.8333, 0.2303], ["N", 0.5, 0.3333, 0.2303], ["N", 0.6667, 0.6667, 0.2303], ["N", 0.8333, 1.0, 0.2303], ["N", 0.6667, 0.1667, 0.2303], ["N", 0.8333, 0.5, 0.2303], ["N", 0.0, 0.8333, 0.2303], ["N", 1.0, 0.3333, 0.2303], ["H", 0.3333, 1.0, 0.2516], ["H", 0.1667, 0.1667, 0.2516], ["H", 0.3333, 0.5, 0.2516], ["H", 0.5, 0.8333, 0.2516], ["H", 0.6667, 0.6667, 0.2516], ["H", 0.6667, 0.1667, 0.2516], ["H", 0.8333, 0.5, 0.2516], ["H", 0.0, 0.8333, 0.2516], ["H", 1.0, 0.3333, 0.2516], ["Hf", 0.4496, 0.6061, 0.6592], ["Y", 0.6002, 0.1893, 0.7558], ["Y", 0.5395, 0.5254, 0.7629], ["O", 0.2494, 0.143, 0.7095], ["Y", 0.3196, 0.3534, 0.9335], ["O", 0.6521, 0.0465, 0.8408], ["Y", 0.2105, 0.2358, 0.6579], ["Y", 0.2148, 0.0987, 0.8798], ["Y", 0.7282, 0.8898, 0.763], ["Y", 0.6364, 0.8252, 0.8286], ["O", 0.1772, 0.8141, 0.9616], ["O", 0.896, 0.65, 0.6765], ["O", 0.765, 0.2199, 0.7875], ["O", 0.6013, 0.3206, 0.8534], ["O", 0.9849, 0.8091, 0.7956], ["N", 0.0386, 0.3281, 0.804], ["Y", 0.6372, 0.1894, 0.6536], ["O", 0.0341, 0.4786, 0.9016], ["O", 0.6961, 0.7124, 0.7856], ["O", 0.6246, 0.8134, 0.9608], ["O", 0.4419, 0.785, 0.8452], ["O", 0.1686, 0.3432, 0.6246], ["O", 0.9083, 0.9949, 0.7312], ["N", 0.0035, 0.4254, 0.6827], ["Y", 0.3713, 0.7256, 0.7651], ["O", 0.3515, 0.5221, 0.7814], ["Y", 0.5409, 0.4821, 0.8706], ["N", 0.3364, 0.7055, 0.6764], ["Y", 0.8112, 0.4684, 0.7115], ["O", 0.1998, 0.6972, 0.7356], ["O", 0.0281, 0.9761, 0.8515], ["O", 0.4396, 0.0951, 0.6791], ["O", 0.1849, 0.3844, 0.9625], ["Y", 0.5422, 0.8562, 0.6996], ["Y", 0.2037, 0.5086, 0.7071], ["O", 0.333, 0.3132, 0.8469], ["Y", 0.8231, 0.4269, 0.879], ["O", 0.5597, 0.4268, 0.802], ["Y", 0.7914, 0.9559, 0.6488], ["N", 0.1157, 0.2188, 0.9075], ["O", 0.8366, 0.6952, 0.962], ["Hf", 0.2411, 0.3828, 0.8123], ["N", 0.0849, 0.3187, 0.7385], ["Hf", 0.8339, 0.1761, 0.8211], ["N", 0.5166, 0.5379, 0.6264], ["N", 0.2322, 0.5068, 0.8446], ["O", 0.9865, 0.1291, 0.6668], ["Hf", 0.3067, 0.9858, 0.6456], ["O", 0.5256, 0.4726, 0.9605], ["O", 0.4825, 0.902, 0.9007], ["Hf", 0.4397, 0.2404, 0.8216], ["Hf", 0.0363, 0.995, 0.8115], ["Hf", 0.9536, 0.3519, 0.7656], ["N", 0.2288, 0.7589, 0.7944], ["Y", 0.6533, 0.6626, 0.9334], ["O", 0.4672, 0.1231, 0.7938], ["Y", 0.1367, 0.1453, 0.7462], ["O", 0.7043, 0.0576, 0.6797], ["N", 0.8318, 0.8343, 0.613], ["N", 0.8507, 0.1328, 0.956], ["N", 0.5799, 0.375, 0.7373], ["N", 0.2856, 0.1345, 0.6281], ["Hf", 0.0758, 0.7368, 0.7649], ["O", 0.6564, 0.3836, 0.677], ["Y", 0.2988, 0.9547, 0.7143], ["Y", 0.9574, 0.8298, 0.7064], ["O", 0.9655, 0.4984, 0.9623], ["Y", 0.962, 0.0211, 0.9313], ["O", 0.3585, 0.0569, 0.8476], ["Y", 0.3721, 0.6869, 0.8839], ["O", 0.9264, 0.5935, 0.8451], ["O", 0.3453, 0.1983, 0.963], ["N", 0.0961, 0.9096, 0.9109], ["Y", 0.997, 0.3458, 0.94], ["O", 0.8974, 0.3009, 0.8543], ["N", 0.7759, 0.5736, 0.9043], ["O", 0.1278, 0.9183, 0.7425], ["O", 0.5496, 0.7342, 0.7382], ["O", 0.084, 0.0075, 0.9648], ["N", 0.4914, 0.0517, 0.9583], ["Y", 0.0864, 0.5664, 0.8216], ["O", 0.7972, 0.1416, 0.624], ["Y", 0.9807, 0.673, 0.9359], ["N", 0.6455, 0.754, 0.6729], ["Y", 0.4596, 0.3141, 0.6991], ["O", 0.9028, 0.6665, 0.7355], ["Y", 0.7788, 0.6043, 0.8136], ["O", 0.1786, 0.8122, 0.6235], ["N", 0.6959, 0.6771, 0.8478], ["Y", 0.4131, 0.9296, 0.8171], ["Y", 0.7133, 0.5553, 0.6464], ["O", 0.4866, 0.0212, 0.6257], ["N", 0.2085, 0.1737, 0.7971], ["O", 0.1573, 0.8783, 0.6786], ["O", 0.9616, 0.5313, 0.7801], ["Hf", 0.254, 0.0045, 0.9421], ["Y", 0.5331, 0.0987, 0.8782], ["O", 0.6925, 0.3642, 0.6238], ["Y", 0.0956, 0.6605, 0.6601], ["N", 0.3488, 0.434, 0.6847], ["Y", 0.8806, 0.778, 0.8781], ["O", 0.0118, 0.5217, 0.6236], ["Y", 0.9041, 0.1963, 0.7061], ["N", 0.4443, 0.5483, 0.9045], ["O", 0.8562, 0.006, 0.807], ["N", 0.3954, 0.1696, 0.91], ["N", 0.8075, 0.2865, 0.7334], ["O", 0.5555, 0.8788, 0.7895], ["Y", 0.0928, 0.3518, 0.8747], ["O", 0.4878, 0.9742, 0.7344], ["Y", 0.6298, 0.9873, 0.9361], ["Y", 0.9831, 0.3304, 0.6407], ["Y", 0.5667, 0.2682, 0.9403], ["O", 0.6965, 0.2288, 0.9091], ["O", 0.7854, 0.8619, 0.9076]]}, "structure_after_r2scan": {"lattice_angstrom": [[9.567, 5.524, 0.0], [-9.567, 5.524, 0.0], [0.0, 0.0, 47.894]], "sites_fractional": [["Ga", 0.9971, 0.5071, 0.586], ["Ga", 0.1689, 0.8311, 0.5854], ["Ga", 0.9833, 0.984, 0.5864], ["Ga", 0.1632, 0.331, 0.5857], ["Ga", 0.3361, 0.6656, 0.5801], ["Ga", 0.3234, 0.1622, 0.5893], ["Ga", 0.499, 0.4998, 0.5891], ["Ga", 0.6828, 0.8287, 0.586], ["Ga", 0.4987, 0.0043, 0.5871], ["Ga", 0.6651, 0.3391, 0.5861], ["Ga", 0.8333, 0.6883, 0.5844], ["Ga", 0.8228, 0.1621, 0.5849], ["N", 0.1691, 0.6656, 0.5716], ["N", 0.3326, 1.0, 0.5728], ["N", 0.1556, 0.1597, 0.5738], ["N", 0.3311, 0.4965, 0.5724], ["N", 0.5074, 0.8359, 0.5755], ["N", 0.4918, 0.3296, 0.574], ["N", 0.6583, 0.6594, 0.57], ["N", 0.8305, 0.0044, 0.5705], ["N", 0.6617, 0.1695, 0.5723], ["N", 0.8328, 0.5118, 0.5732], ["N", 0.0089, 0.8355, 0.5708], ["N", 0.9941, 0.3345, 0.5738], ["Ga", 0.1656, 0.6667, 0.5309], ["Ga", 0.3333, 0.0011, 0.5323], ["Ga", 0.1652, 0.1647, 0.5327], ["Ga", 0.3339, 0.498, 0.5314], ["Ga", 0.5035, 0.836, 0.5321], ["Ga", 0.4982, 0.3327, 0.5331], ["Ga", 0.6651, 0.665, 0.5307], ["Ga", 0.8337, 0.001, 0.5309], ["Ga", 0.6659, 0.1674, 0.5318], ["Ga", 0.8327, 0.502, 0.5322], ["Ga", 0.0013, 0.8338, 0.5309], ["Ga", 0.9991, 0.3332, 0.5324], ["N", 0.0, 0.5, 0.5182], ["N", 0.1667, 0.8333, 0.5182], ["N", 0.0, 0.0, 0.5182], ["N", 0.1667, 0.3333, 0.5182], ["N", 0.3333, 0.6667, 0.5182], ["N", 0.3333, 0.1667, 0.5182], ["N", 0.5, 0.5, 0.5182], ["N", 0.6667, 0.8333, 0.5182], ["N", 0.5, 0.0, 0.5182], ["N", 0.6667, 0.3333, 0.5182], ["N", 0.8333, 0.6667, 0.5182], ["N", 0.8333, 0.1667, 0.5182], ["Ga", 0.0, 0.5, 0.4774], ["Ga", 0.1667, 0.8333, 0.4774], ["Ga", 0.0, 0.0, 0.4774], ["Ga", 0.1667, 0.3333, 0.4774], ["Ga", 0.3333, 0.6667, 0.4774], ["Ga", 0.3333, 0.1667, 0.4774], ["Ga", 0.5, 0.5, 0.4774], ["Ga", 0.6667, 0.8333, 0.4774], ["Ga", 0.5, 0.0, 0.4774], ["Ga", 0.6667, 0.3333, 0.4774], ["Ga", 0.8333, 0.6667, 0.4774], ["Ga", 0.8333, 0.1667, 0.4774], ["N", 0.1667, 0.6667, 0.464], ["N", 0.3333, 1.0, 0.464], ["N", 0.1667, 0.1667, 0.464], ["N", 0.3333, 0.5, 0.464], ["N", 0.5, 0.8333, 0.464], ["N", 0.5, 0.3333, 0.464], ["N", 0.6667, 0.6667, 0.464], ["N", 0.8333, 1.0, 0.464], ["N", 0.6667, 0.1667, 0.464], ["N", 0.8333, 0.5, 0.464], ["N", 0.0, 0.8333, 0.464], ["N", 1.0, 0.3333, 0.464], ["Ga", 0.1667, 0.6667, 0.4231], ["Ga", 0.3333, 1.0, 0.4231], ["Ga", 0.1667, 0.1667, 0.4231], ["Ga", 0.3333, 0.5, 0.4231], ["Ga", 0.5, 0.8333, 0.4231], ["Ga", 0.5, 0.3333, 0.4231], ["Ga", 0.6667, 0.6667, 0.4231], ["Ga", 0.8333, 1.0, 0.4231], ["Ga", 0.6667, 0.1667, 0.4231], ["Ga", 0.8333, 0.5, 0.4231], ["Ga", 0.0, 0.8333, 0.4231], ["Ga", 1.0, 0.3333, 0.4231], ["N", 0.0, 0.5, 0.4098], ["N", 0.1667, 0.8333, 0.4098], ["N", 0.0, 0.0, 0.4098], ["N", 0.1667, 0.3333, 0.4098], ["N", 0.3333, 0.6667, 0.4098], ["N", 0.3333, 0.1667, 0.4098], ["N", 0.5, 0.5, 0.4098], ["N", 0.6667, 0.8333, 0.4098], ["N", 0.5, 0.0, 0.4098], ["N", 0.6667, 0.3333, 0.4098], ["N", 0.8333, 0.6667, 0.4098], ["N", 0.8333, 0.1667, 0.4098], ["Ga", 0.0, 0.5, 0.3689], ["Ga", 0.1667, 0.8333, 0.3689], ["Ga", 0.0, 0.0, 0.3689], ["Ga", 0.1667, 0.3333, 0.3689], ["Ga", 0.3333, 0.6667, 0.3689], ["Ga", 0.3333, 0.1667, 0.3689], ["Ga", 0.5, 0.5, 0.3689], ["Ga", 0.6667, 0.8333, 0.3689], ["Ga", 0.5, 0.0, 0.3689], ["Ga", 0.6667, 0.3333, 0.3689], ["Ga", 0.8333, 0.6667, 0.3689], ["Ga", 0.8333, 0.1667, 0.3689], ["N", 0.1667, 0.6667, 0.3556], ["N", 0.3333, 1.0, 0.3556], ["N", 0.1667, 0.1667, 0.3556], ["N", 0.3333, 0.5, 0.3556], ["N", 0.5, 0.8333, 0.3556], ["N", 0.5, 0.3333, 0.3556], ["N", 0.6667, 0.6667, 0.3556], ["N", 0.8333, 1.0, 0.3556], ["N", 0.6667, 0.1667, 0.3556], ["N", 0.8333, 0.5, 0.3556], ["N", 0.0, 0.8333, 0.3556], ["N", 1.0, 0.3333, 0.3556], ["H", 0.3333, 1.0, 0.3343], ["H", 0.1667, 0.1667, 0.3343], ["H", 0.3333, 0.5, 0.3343], ["H", 0.5, 0.8333, 0.3343], ["H", 0.6667, 0.6667, 0.3343], ["H", 0.6667, 0.1667, 0.3343], ["H", 0.8333, 0.5, 0.3343], ["H", 0.0, 0.8333, 0.3343], ["H", 1.0, 0.3333, 0.3343], ["Ga", 0.9961, 0.4969, 0.0], ["Ga", 0.1679, 0.8295, 0.9998], ["Ga", 0.0126, 0.9995, 1.0], ["Ga", 0.1696, 0.3385, 0.9999], ["Ga", 0.3378, 0.6679, 0.0059], ["Ga", 0.3323, 0.1692, 0.0007], ["Ga", 0.5088, 0.4971, 0.998], ["Ga", 0.6645, 0.831, 0.9979], ["Ga", 0.4964, 0.0086, 0.9961], ["Ga", 0.671, 0.331, 0.0084], ["Ga", 0.8346, 0.6726, 0.9995], ["Ga", 0.8384, 0.1552, 0.9951], ["N", 0.1666, 0.6614, 0.0136], ["N", 0.3304, 0.0003, 0.0134], ["N", 0.1697, 0.174, 0.0142], ["N", 0.3427, 0.5021, 0.0131], ["N", 0.5009, 0.8407, 0.0126], ["N", 0.5028, 0.3317, 0.0145], ["N", 0.6656, 0.6662, 0.013], ["N", 0.8375, 0.9923, 0.0122], ["N", 0.6734, 0.1635, 0.0128], ["N", 0.834, 0.5042, 0.0141], ["N", 0.004, 0.83, 0.0143], ["N", 0.9979, 0.3303, 0.0125], ["Ga", 0.1656, 0.6664, 0.0547], ["Ga", 0.3332, 1.0, 0.0537], ["Ga", 0.1664, 0.1673, 0.0543], ["Ga", 0.3346, 0.4987, 0.0544], ["Ga", 0.5022, 0.8364, 0.0539], ["Ga", 0.4984, 0.3332, 0.0551], ["Ga", 0.6665, 0.6671, 0.0535], ["Ga", 0.8342, 0.999, 0.0529], ["Ga", 0.668, 0.1632, 0.054], ["Ga", 0.8352, 0.503, 0.055], ["Ga", 0.0005, 0.8334, 0.0542], ["Ga", 0.9987, 0.3316, 0.0532], ["N", 0.0, 0.5, 0.0676], ["N", 0.1667, 0.8333, 0.0676], ["N", 0.0, 0.0, 0.0676], ["N", 0.1667, 0.3333, 0.0676], ["N", 0.3333, 0.6667, 0.0676], ["N", 0.3333, 0.1667, 0.0676], ["N", 0.5, 0.5, 0.0676], ["N", 0.6667, 0.8333, 0.0676], ["N", 0.5, 0.0, 0.0676], ["N", 0.6667, 0.3333, 0.0676], ["N", 0.8333, 0.6667, 0.0676], ["N", 0.8333, 0.1667, 0.0676], ["Ga", 0.0, 0.5, 0.1085], ["Ga", 0.1667, 0.8333, 0.1085], ["Ga", 0.0, 0.0, 0.1085], ["Ga", 0.1667, 0.3333, 0.1085], ["Ga", 0.3333, 0.6667, 0.1085], ["Ga", 0.3333, 0.1667, 0.1085], ["Ga", 0.5, 0.5, 0.1085], ["Ga", 0.6667, 0.8333, 0.1085], ["Ga", 0.5, 0.0, 0.1085], ["Ga", 0.6667, 0.3333, 0.1085], ["Ga", 0.8333, 0.6667, 0.1085], ["Ga", 0.8333, 0.1667, 0.1085], ["N", 0.1667, 0.6667, 0.1218], ["N", 0.3333, 1.0, 0.1218], ["N", 0.1667, 0.1667, 0.1218], ["N", 0.3333, 0.5, 0.1218], ["N", 0.5, 0.8333, 0.1218], ["N", 0.5, 0.3333, 0.1218], ["N", 0.6667, 0.6667, 0.1218], ["N", 0.8333, 1.0, 0.1218], ["N", 0.6667, 0.1667, 0.1218], ["N", 0.8333, 0.5, 0.1218], ["N", 0.0, 0.8333, 0.1218], ["N", 1.0, 0.3333, 0.1218], ["Ga", 0.1667, 0.6667, 0.1627], ["Ga", 0.3333, 1.0, 0.1627], ["Ga", 0.1667, 0.1667, 0.1627], ["Ga", 0.3333, 0.5, 0.1627], ["Ga", 0.5, 0.8333, 0.1627], ["Ga", 0.5, 0.3333, 0.1627], ["Ga", 0.6667, 0.6667, 0.1627], ["Ga", 0.8333, 1.0, 0.1627], ["Ga", 0.6667, 0.1667, 0.1627], ["Ga", 0.8333, 0.5, 0.1627], ["Ga", 0.0, 0.8333, 0.1627], ["Ga", 1.0, 0.3333, 0.1627], ["N", 0.0, 0.5, 0.176], ["N", 0.1667, 0.8333, 0.176], ["N", 0.0, 0.0, 0.176], ["N", 0.1667, 0.3333, 0.176], ["N", 0.3333, 0.6667, 0.176], ["N", 0.3333, 0.1667, 0.176], ["N", 0.5, 0.5, 0.176], ["N", 0.6667, 0.8333, 0.176], ["N", 0.5, 0.0, 0.176], ["N", 0.6667, 0.3333, 0.176], ["N", 0.8333, 0.6667, 0.176], ["N", 0.8333, 0.1667, 0.176], ["Ga", 0.0, 0.5, 0.2169], ["Ga", 0.1667, 0.8333, 0.2169], ["Ga", 0.0, 0.0, 0.2169], ["Ga", 0.1667, 0.3333, 0.2169], ["Ga", 0.3333, 0.6667, 0.2169], ["Ga", 0.3333, 0.1667, 0.2169], ["Ga", 0.5, 0.5, 0.2169], ["Ga", 0.6667, 0.8333, 0.2169], ["Ga", 0.5, 0.0, 0.2169], ["Ga", 0.6667, 0.3333, 0.2169], ["Ga", 0.8333, 0.6667, 0.2169], ["Ga", 0.8333, 0.1667, 0.2169], ["N", 0.1667, 0.6667, 0.2303], ["N", 0.3333, 1.0, 0.2303], ["N", 0.1667, 0.1667, 0.2303], ["N", 0.3333, 0.5, 0.2303], ["N", 0.5, 0.8333, 0.2303], ["N", 0.5, 0.3333, 0.2303], ["N", 0.6667, 0.6667, 0.2303], ["N", 0.8333, 1.0, 0.2303], ["N", 0.6667, 0.1667, 0.2303], ["N", 0.8333, 0.5, 0.2303], ["N", 0.0, 0.8333, 0.2303], ["N", 1.0, 0.3333, 0.2303], ["H", 0.3333, 1.0, 0.2516], ["H", 0.1667, 0.1667, 0.2516], ["H", 0.3333, 0.5, 0.2516], ["H", 0.5, 0.8333, 0.2516], ["H", 0.6667, 0.6667, 0.2516], ["H", 0.6667, 0.1667, 0.2516], ["H", 0.8333, 0.5, 0.2516], ["H", 0.0, 0.8333, 0.2516], ["H", 1.0, 0.3333, 0.2516], ["Hf", 0.461, 0.6099, 0.6608], ["Y", 0.6039, 0.1852, 0.7564], ["Y", 0.5429, 0.5204, 0.7636], ["O", 0.2571, 0.1418, 0.7117], ["Y", 0.3208, 0.3513, 0.9331], ["O", 0.6548, 0.0441, 0.8407], ["Y", 0.2188, 0.244, 0.6572], ["Y", 0.2185, 0.0949, 0.8795], ["Y", 0.7303, 0.8847, 0.7631], ["Y", 0.6425, 0.8195, 0.8281], ["O", 0.179, 0.8101, 0.9617], ["O", 0.8962, 0.6451, 0.6769], ["O", 0.7699, 0.2143, 0.7875], ["O", 0.6023, 0.3145, 0.854], ["O", 0.9879, 0.8036, 0.7959], ["N", 0.0419, 0.3243, 0.8041], ["Y", 0.6361, 0.1827, 0.6542], ["O", 0.0314, 0.4706, 0.9021], ["O", 0.6985, 0.7081, 0.7863], ["O", 0.6233, 0.809, 0.9606], ["O", 0.4501, 0.7797, 0.845], ["O", 0.1683, 0.3441, 0.6242], ["O", 0.9103, 0.9916, 0.7316], ["N", 0.0107, 0.4263, 0.6831], ["Y", 0.3726, 0.7177, 0.7659], ["O", 0.3551, 0.5155, 0.7824], ["Y", 0.5419, 0.4763, 0.8701], ["N", 0.3448, 0.705, 0.6759], ["Y", 0.8118, 0.4627, 0.7124], ["O", 0.1983, 0.684, 0.7365], ["O", 0.0319, 0.9694, 0.8519], ["O", 0.4387, 0.0925, 0.6787], ["O", 0.1869, 0.3832, 0.9626], ["Y", 0.5472, 0.8589, 0.7006], ["Y", 0.2093, 0.5074, 0.708], ["O", 0.3336, 0.3062, 0.8475], ["Y", 0.8216, 0.4193, 0.8791], ["O", 0.5631, 0.4201, 0.8024], ["Y", 0.798, 0.9567, 0.6498], ["N", 0.1176, 0.2141, 0.908], ["O", 0.8402, 0.6952, 0.9617], ["Hf", 0.2432, 0.3784, 0.8133], ["N", 0.0896, 0.3163, 0.7384], ["Hf", 0.8373, 0.1705, 0.821], ["N", 0.5214, 0.5394, 0.6269], ["N", 0.2331, 0.5024, 0.8455], ["O", 0.9946, 0.1337, 0.6665], ["Hf", 0.3046, 0.983, 0.6457], ["O", 0.5289, 0.4699, 0.9606], ["O", 0.4819, 0.8961, 0.9006], ["Hf", 0.4379, 0.2324, 0.8214], ["Hf", 0.039, 0.9883, 0.8119], ["Hf", 0.9582, 0.3503, 0.766], ["N", 0.2304, 0.7522, 0.795], ["Y", 0.6557, 0.6586, 0.9326], ["O", 0.4702, 0.1169, 0.7941], ["Y", 0.1381, 0.1413, 0.7473], ["O", 0.7093, 0.0575, 0.6797], ["N", 0.8333, 0.8364, 0.6128], ["N", 0.8521, 0.1274, 0.9565], ["N", 0.5845, 0.3713, 0.7375], ["N", 0.2848, 0.1321, 0.6279], ["Hf", 0.078, 0.7307, 0.7654], ["O", 0.6593, 0.3765, 0.6773], ["Y", 0.2997, 0.957, 0.7148], ["Y", 0.9548, 0.8231, 0.7073], ["O", 0.965, 0.4929, 0.9624], ["Y", 0.9634, 0.0146, 0.9308], ["O", 0.3601, 0.0506, 0.8477], ["Y", 0.3754, 0.6806, 0.8831], ["O", 0.9282, 0.5905, 0.8462], ["O", 0.3469, 0.1958, 0.9627], ["N", 0.0983, 0.9044, 0.9112], ["Y", 0.9972, 0.3402, 0.9401], ["O", 0.8999, 0.2989, 0.854], ["N", 0.7769, 0.5675, 0.905], ["O", 0.1261, 0.9108, 0.7427], ["O", 0.5504, 0.7308, 0.7388], ["O", 0.0855, 0.0042, 0.965], ["N", 0.4928, 0.0486, 0.9583], ["Y", 0.0864, 0.5605, 0.8225], ["O", 0.798, 0.1382, 0.624], ["Y", 0.9814, 0.6674, 0.9354], ["N", 0.6552, 0.759, 0.6745], ["Y", 0.4628, 0.311, 0.6999], ["O", 0.9023, 0.6606, 0.7362], ["Y", 0.7825, 0.5987, 0.8136], ["O", 0.176, 0.8098, 0.6236], ["N", 0.6987, 0.6708, 0.8479], ["Y", 0.4179, 0.9243, 0.8173], ["Y", 0.7167, 0.5449, 0.6469], ["O", 0.4839, 0.0162, 0.6257], ["N", 0.2117, 0.1671, 0.798], ["O", 0.1584, 0.875, 0.6791], ["O", 0.9614, 0.5264, 0.781], ["Hf", 0.2548, 0.0006, 0.9422], ["Y", 0.5356, 0.0925, 0.8777], ["O", 0.691, 0.3569, 0.6238], ["Y", 0.097, 0.657, 0.6609], ["N", 0.3567, 0.435, 0.6854], ["Y", 0.8839, 0.7697, 0.8776], ["O", 0.0068, 0.5186, 0.6241], ["Y", 0.9111, 0.1955, 0.7068], ["N", 0.448, 0.5438, 0.9043], ["O", 0.861, 0.0014, 0.8068], ["N", 0.3967, 0.164, 0.91], ["N", 0.8108, 0.2814, 0.734], ["O", 0.5584, 0.8746, 0.7894], ["Y", 0.092, 0.3466, 0.8752], ["O", 0.487, 0.9715, 0.7343], ["Y", 0.6297, 0.9847, 0.9357], ["Y", 0.9828, 0.328, 0.6414], ["Y", 0.5668, 0.2642, 0.9396], ["O", 0.6963, 0.2204, 0.9095], ["O", 0.7891, 0.8555, 0.9072]]}, "definitions": "The barrier for holes is the channel's valence edge less the insulator's, and that for electrons is the insulator's conduction edge less the channel's. By our own rule, the glass's valence edge passes over one filled level for every 20 anions, which in oxides usually puts it 0.2 to 0.7 eV under the highest, and with nitrogen can put it further. Its conduction edge passes over up to as many empty levels that are spread over fewer than ten atoms.", "run_times": ["r²SCAN and HSE06 on the channel's crystal (4 atoms): 11 s on 16 vCPUs (Intel Xeon).", "melt, quench and vibrations of the glass with PET-MAD, 6 runs (98 atoms): 739 to 2,068 s each on 4 vCPUs (AMD EPYC, Intel Xeon).", "r²SCAN relaxation of the glass in the DFT code, 6 runs (98 atoms): 296 to 1,064 s each on 16 vCPUs (AMD EPYC, Intel Xeon).", "levels of the glass in the DFT code, once with HSE06 and twice with dielectric-dependent PBE0, 6 runs (98 atoms): 230 to 785 s each on 16 vCPUs (AMD EPYC, Intel Xeon).", "melt and quench of the insulator on the channel with PET-MAD, 10 runs (283 atoms): 484 to 1,239 s each on 16 vCPUs (AMD EPYC, Intel Xeon).", "r²SCAN relaxation of the stack in the DFT code, 10 runs (373 atoms): 462 to 1,413 s each on 16 vCPUs (Intel Xeon)."]}